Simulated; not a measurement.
{"formula": "K3MnN3", "space_group": "C2/m", "property": "band gap", "method": {"name": "HSE06, without phonons or spin–orbit coupling, but for the values that name the coupling", "program": "dft", "known_error": "In our tests on eight compounds of Cr, Fe, Co or Ni without moments, HSE06's gap was always wider than the measured one, by 0.5 to 2.3 eV, about as much as it lay above plain r²SCAN's."}, "notes": ["HSE06's band edges were sought on its k-mesh, at points where the ground state's bands lie at or near their edges, and where its own levels pointed to a narrower gap. So a place that symmetry doesn't fix is usually taken from those bands, and is only rough.", "Coordinates of k are in the reciprocal axes of the conventional cell."], "values": {"band_gap_eV": 2.36, "gap_type": "indirect, but nearly direct", "valence_top_at": "near k = (0.64, 0, 0.05)", "conduction_bottom_at": "zone-boundary point k = (0, 1, 0)", "least_direct_gap_eV": 2.38, "least_direct_gap_at": "zone-boundary point k = (0, 1, 0)", "band_gap_with_spin_orbit_eV": 2.36}, "structure": {"cell": {"a": 7.202, "b": 11.054, "c": 6.415, "beta": 104.59}, "sites": [["K", "4g", 0, 0.1776, 0], ["K", "4h", 0, 0.2723, 0.5], ["K", "4i", 0.381, 0, 0.1534], ["Mn", "4i", 0.1533, 0, 0.6375], ["N", "4i", 0.0933, 0, 0.3415], ["N", "8j", 0.2324, 0.3768, 0.2516]], "relaxed_in": "r²SCAN", "starting_structure": "a guess, made by putting other elements into another crystal's structure, and relaxing or resizing it with learned potentials"}, "ground_state": {"method": "r²SCAN", "program": "dft", "energy_above_hull_meV_per_atom": 0, "band_gap_eV": 1.17, "magnetic_order": "none"}, "notes_on_the_results": {"notes": ["Spin–orbit coupling doesn't change the gap in r²SCAN on this structure, and so is taken not to change HSE06's."]}, "run_times": {"this_property": ["HSE06 single point with band energies (14 atoms, 64 k-points, bands at 1 k-point): 37 s on 16 vCPUs (Intel Xeon).", "r²SCAN+SOC single point with band energies (14 atoms, 36 k-points, with a search for the band edges over many further k-points): 32 s on 16 vCPUs (Intel Xeon).", "Together these used 18 vCPU-minutes.", "Of these, the runs added for a study of the band edges with spin–orbit coupling (methods run: r²SCAN+SOC) used 8.5 vCPU-minutes.", "A calculation may also rest on runs that weren't added for it."]}}